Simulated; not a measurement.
{"material": "amorphous As₄₅S₅₅", "family": "infrared chalcogenide glasses", "design": {"base": "As", "second": "S", "second_percent": 55, "third": null, "third_percent": 0, "fourth": null, "fourth_percent": 0}, "nominal_atomic_percent": {"As": 45.0, "S": 55.0}, "method": "One cell of this glass, which learned potentials quenched from the melt and DFT then relaxed. One cell's values scatter about the glass's. The melts were cooled under a load, which was chosen to bring six trial glasses near their measured densities. So fast a quench leaves more disorder than a real glass has, and the composition may really crystallise or unmix. VASP then calculated the cells in r²SCAN+rVV10 at one k-point, without spin. A cell counts as relaxed if no force is over 0.15 eV/Å. A learned potential proposes how the ions follow a strain or a field, and directions in which it slides are pinned. That can leave one cell's modulus a fifth too high. The moduli are Voigt's averages, an upper bound. Neighbours are counted within 0.4 Å of the sum of their covalent radii but not across four-membered rings, and their means are over the atoms. The mean bond length averages each kind of bond's median. The formation energy is from the elements' crystals and molecules, whose runs had their own cutoff and k-meshes, with no correction. The electrons' responses are plain r²SCAN's. The spectrum is of independent electrons on a finer mesh, with the empty bands raised by HSE06's shift. Tauc's line is fitted where α is 100,000 to 400,000 per cm. The index is at 1550 nm, from that spectrum alone. The index leaves out the defects' absorption, below the Tauc gap or under 0.25 eV in r²SCAN. A nearly gapless cell's index can be a fifth from the others'.", "check_against_measurements": {"summary": "Against measurements on chalcogenide films and glasses, this method's mean error, and its root-mean-square error in a change, were: density 3% low and 4% (32 cases, and 1 with no value); Young's modulus 14% low and 20% (32 cases); index 7% high and 11% (18 cases); dielectric constant κ 4% high and 24% (8 cases, and 2 with no value); Tauc gap 22% low and 29% (27 cases). Over amorphous materials of all sorts, they were 1% high and 2% for 50 bond lengths, and 1% high and 13% for 53 coordination numbers. Between like materials the Tauc gap did no better than predicting no change. There were too few cases to judge dielectric constant κ. No formation energy or thermal conductivity was compared.", "properties": {"density": {"bar": "met", "least_change_taken_as_resolved": "10%"}, "Young's modulus": {"bar": "missed, with an error in a change of 20%, against a bar of 13% and 44% for predicting no change", "least_change_taken_as_resolved": "22%"}, "refractive index": {"bar": "missed, with an error in a change of 11%, against a bar of 3.5% and 22% for predicting no change", "least_change_taken_as_resolved": "13%"}, "mean bond length": {"bar": "missed, with an error in a change of 2.7% among films, against a bar of 2% and 22% for predicting no change", "least_change_taken_as_resolved": "4%"}, "mean coordination number": {"bar": "missed, with an error in a change of 13% (15% among films), against a bar of 10% and 69% for predicting no change", "least_change_taken_as_resolved": "17%"}}, "failed": {"Tauc gap, between like materials": "an error in a change of 29%, against a bar of 9% and 24% for predicting no change"}}, "atoms_in_the_cell": {"As": 46, "S": 56}, "density_g_per_cm3": 3.179, "youngs_modulus_gpa": 15.857, "mean_coordination": 2.431, "mean_bond_length_angstrom": 2.3, "formation_energy_ev_per_atom": -0.05, "static_dielectric_constant": 13.655, "refractive_index": 2.507, "tauc_gap_ev": 1.882, "bulk_modulus_gpa": 13.578, "shear_modulus_gpa": 6.074, "electronic_dielectric_constant": 6.827, "hse06_gap_between_levels_at_gamma_ev": 0.701, "failures": [], "structure_from_the_learned_potential": {"cubic_cell_side_angstrom": 14.034, "positions_angstrom": {"As": [[11.294, 5.516, 9.01], [6.189, 8.69, 3.915], [1.718, 4.12, 8.673], [4.597, 1.506, 1.23], [5.323, 0.303, 8.776], [9.381, 0.979, 3.532], [1.948, 9.297, 9.601], [10.129, 10.799, 8.208], [13.067, 5.779, 4.061], [6.812, 11.344, 0.069], [6.503, 6.547, 10.74], [5.769, 6.62, 7.197], [12.604, 9.683, 1.131], [1.847, 7.585, 6.207], [2.513, 11.441, 11.904], [0.498, 4.942, 0.53], [4.108, 5.913, 4.398], [7.012, 4.828, 3.702], [13.293, 3.82, 11.158], [12.544, 4.385, 2.001], [9.115, 11.834, 11.901], [4.203, 11.586, 3.063], [4.514, 1.474, 10.843], [7.524, 12.492, 4.322], [3.518, 13.358, 4.757], [10.025, 7.989, 13.182], [2.329, 4.039, 2.024], [9.614, 7.197, 9.792], [13.067, 9.314, 4.478], [9.858, 5.44, 5.765], [0.457, 13.239, 3.769], [5.291, 13.851, 12.613], [13.197, 9.31, 6.994], [13.276, 0.856, 1.658], [8.355, 4.626, 0.689], [6.681, 9.217, 8.727], [1.798, 0.548, 8.713], [10.091, 0.085, 6.85], [7.666, 9.223, 1.224], [6.166, 12.28, 9.859], [0.121, 11.568, 0.368], [3.137, 6.403, 10.696], [13.436, 8.006, 13.534], [12.506, 1.716, 12.396], [11.355, 13.627, 9.926], [5.478, 5.062, 12.542]], "S": [[2.482, 4.241, 10.818], [0.762, 7.124, 1.06], [1.148, 7.506, 10.789], [2.208, 5.435, 5.56], [13.503, 2.646, 3.071], [13.243, 14.005, 11.102], [11.88, 11.453, 9.502], [6.117, 12.695, 2.482], [3.498, 13.176, 8.197], [8.109, 13.279, 10.35], [2.229, 0.6, 3.382], [3.441, 5.994, 2.255], [3.768, 9.818, 10.893], [8.572, 5.808, 11.229], [8.379, 3.798, 5.184], [2.372, 0.838, 10.887], [6.069, 5.228, 8.933], [8.538, 12.766, 13.876], [6.66, 6.084, 0.1], [4.996, 3.886, 4.646], [11.663, 6.663, 13.969], [3.704, 6.459, 12.87], [3.47, 3.209, 0.247], [10.922, 8.475, 11.151], [9.636, 4.531, 7.843], [7.563, 0.63, 4.976], [8.185, 9.708, 3.37], [11.081, 1.008, 5.081], [0.987, 11.471, 2.459], [11.716, 7.57, 3.912], [10.453, 11.888, 6.253], [9.104, 6.001, 2.19], [9.372, 12.784, 3.082], [4.846, 10.297, 4.813], [11.08, 4.064, 10.715], [11.036, 8.844, 7.428], [13.893, 7.158, 7.172], [7.591, 8.015, 7.007], [10.663, 10.04, 0.05], [1.146, 8.603, 4.272], [3.588, 13.805, 0.047], [13.818, 3.045, 9.095], [7.56, 10.222, 12.11], [4.638, 8.391, 8.062], [11.214, 0.621, 1.212], [2.812, 2.353, 7.77], [0.781, 11.032, 10.481], [1.692, 12.266, 5.508], [1.823, 10.209, 13.686], [5.485, 8.798, 1.774], [7.102, 3.263, 2.103], [11.847, 4.423, 5.403], [6.583, 11.29, 7.83], [0.223, 1.691, 13.762], [6.332, 1.438, 13.781], [12.01, 0.538, 7.991]]}}, "structure_relaxed_by_dft": {"cubic_cell_side_angstrom": 13.99, "positions_angstrom": {"As": [[11.283, 5.634, 8.96], [5.971, 8.652, 3.855], [1.939, 4.193, 8.732], [4.488, 1.428, 1.296], [5.414, 0.276, 8.683], [9.397, 0.867, 3.622], [2.007, 9.224, 9.669], [10.119, 10.814, 8.399], [12.749, 5.844, 3.919], [6.766, 11.312, 0.117], [6.554, 6.567, 10.825], [5.763, 6.439, 7.233], [12.653, 9.772, 1.065], [1.725, 7.584, 5.952], [2.629, 11.283, 12.015], [0.664, 5.034, 0.201], [3.953, 5.855, 4.454], [6.87, 4.592, 3.762], [13.345, 3.915, 11.045], [12.035, 4.533, 1.813], [9.122, 11.744, 11.888], [4.117, 11.609, 2.874], [4.578, 1.41, 10.815], [7.509, 12.348, 4.321], [3.548, 13.423, 4.598], [9.985, 8.159, 13.063], [2.225, 4.137, 1.945], [9.611, 7.314, 9.751], [12.828, 9.384, 4.389], [9.664, 5.423, 5.795], [0.436, 13.468, 3.72], [5.205, 13.728, 12.623], [13.119, 9.421, 6.908], [13.245, 0.89, 1.564], [8.391, 4.003, 0.663], [6.576, 9.148, 8.605], [1.896, 0.605, 8.608], [9.848, 0.16, 7.069], [7.7, 9.247, 1.261], [6.215, 12.193, 9.753], [0.201, 11.628, 0.303], [3.309, 6.331, 10.847], [13.387, 8.164, 13.297], [12.538, 1.817, 12.302], [11.344, 13.582, 10.143], [5.709, 4.998, 12.657]], "S": [[2.606, 4.18, 10.926], [0.801, 7.129, 0.806], [1.286, 7.335, 10.829], [1.959, 5.365, 5.412], [12.454, 2.645, 2.91], [13.344, 0.098, 11.067], [12.007, 11.507, 9.464], [6.165, 12.578, 2.397], [3.556, 13.161, 8.062], [8.204, 13.137, 10.189], [2.246, 0.795, 3.268], [3.407, 6.034, 2.28], [3.854, 9.691, 10.904], [8.674, 5.943, 11.272], [8.172, 3.713, 5.382], [2.439, 0.778, 10.8], [6.123, 5.167, 9.072], [8.451, 12.786, 13.8], [7.043, 5.832, 0.314], [4.885, 3.794, 4.571], [11.641, 6.794, 13.772], [3.92, 6.365, 13.055], [3.481, 3.238, 0.305], [10.905, 8.692, 11.06], [9.568, 4.6, 7.896], [7.518, 0.591, 4.883], [8.055, 9.582, 3.481], [10.92, 1.034, 5.308], [0.92, 11.633, 2.473], [11.419, 7.652, 3.88], [10.317, 11.958, 6.465], [9.765, 5.101, 2.091], [9.42, 12.591, 3.176], [4.63, 10.287, 4.67], [11.132, 4.153, 10.641], [10.993, 8.904, 7.453], [13.842, 7.277, 7.134], [7.51, 7.904, 6.91], [10.637, 10.126, 0.142], [0.868, 8.571, 4.029], [3.452, 13.772, 0.069], [13.933, 3.14, 8.997], [7.557, 10.16, 12.041], [4.55, 8.219, 7.973], [11.59, 13.784, 0.851], [2.992, 2.442, 7.765], [0.853, 10.921, 10.656], [1.7, 12.464, 5.44], [1.921, 10.114, 13.83], [5.483, 8.731, 1.639], [7.101, 2.946, 2.223], [11.719, 4.537, 5.438], [6.525, 11.198, 7.7], [0.254, 1.918, 13.734], [6.234, 1.356, 13.83], [11.708, 0.758, 8.255]]}}, "run_times": ["melt and quench on a learned NEP in LAMMPS, and an anneal on PET-MAD-S 1.6, 6 runs (98 to 102 atoms): 1,217 to 1,537 s each on 4 vCPUs (AMD EPYC).", "r²SCAN+rVV10 relaxation in VASP, 6 runs (98 to 102 atoms): 311 to 1,939 s each on 16 vCPUs (AMD EPYC, Intel Xeon).", "r²SCAN response to a field in VASP, 4 runs (98 to 102 atoms): 1,039 to 4,708 s each on 16 vCPUs (AMD EPYC, Intel Xeon).", "r²SCAN+rVV10 force constants in VASP, 4 runs (98 to 102 atoms): 478 to 748 s each on 16 vCPUs (AMD EPYC, Intel Xeon).", "r²SCAN+rVV10 elastic constants in VASP, 5 runs (98 to 102 atoms): 613 to 1,278 s each on 16 vCPUs (Intel Xeon).", "HSE06 levels in VASP, 4 runs (98 to 102 atoms): 133 to 203 s each on 16 vCPUs (AMD EPYC, Intel Xeon).", "r²SCAN optical spectrum in VASP, 4 runs (98 to 102 atoms): 396 to 467 s each on 16 vCPUs (Intel Xeon).", "r²SCAN+rVV10 elastic constants in VASP, with no result: 1,058 s on 16 vCPUs (AMD EPYC)."]}